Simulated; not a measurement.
{"formula": "TiNb12Al3", "space_group": "Pmmm", "property": "electric field gradients and quadrupole couplings", "method": {"name": "r²SCAN", "program": "dft", "known_error": "In our tests on 74 crystals, 83 quadrupole couplings of various elements lay typically 10% from the measured ones, and within 25% four times in five, though small ones can be far off."}, "notes": ["The gradients are for atoms at rest. Vzz is the tensor's principal value of largest size. A coupling is the size of eQVzz/h, for the isotope's tabulated quadrupole moment Q (Stone, IAEA, INDC(NDS)-0833, 2021). A site's number counts its element's sites in the structure's order."], "structure": {"cell": {"a": 5.183, "b": 5.214, "c": 10.38}, "sites": [["Ti", "1a", 0, 0, 0], ["Nb", "2k", 0.2499, 0.5, 0], ["Nb", "2l", 0.2427, 0.5, 0.5], ["Nb", "2s", 0.5, 0, 0.1262], ["Nb", "2s", 0.5, 0, 0.3772], ["Nb", "4u", 0, 0.2465, 0.2517], ["Al", "1c", 0, 0, 0.5], ["Al", "2t", 0.5, 0.5, 0.2512]], "relaxed_in": "r²SCAN", "starting_structure": "a calculated one from the Alexandria database"}, "values": {"sites": {"Ti": {"Vzz_1e21_V_per_m2": -0.57, "asymmetry": 0.72, "isotope": "49Ti", "quadrupole_coupling_size_MHz": 3.43, "highest_NQR_line_MHz": 0.693}, "Nb1": {"Vzz_1e21_V_per_m2": 17.7, "asymmetry": 0.17, "isotope": "93Nb", "quadrupole_coupling_size_MHz": 137, "highest_NQR_line_MHz": 22.8}, "Nb2": {"Vzz_1e21_V_per_m2": 13.6, "asymmetry": 0.07, "isotope": "93Nb", "quadrupole_coupling_size_MHz": 106, "highest_NQR_line_MHz": 17.6}, "Nb3": {"Vzz_1e21_V_per_m2": 13.8, "asymmetry": 0.26, "isotope": "93Nb", "quadrupole_coupling_size_MHz": 107, "highest_NQR_line_MHz": 17.7}, "Nb4": {"Vzz_1e21_V_per_m2": 16.5, "asymmetry": 0.06, "isotope": "93Nb", "quadrupole_coupling_size_MHz": 127, "highest_NQR_line_MHz": 21.2}, "Nb5": {"Vzz_1e21_V_per_m2": 13.9, "asymmetry": 0.19, "isotope": "93Nb", "quadrupole_coupling_size_MHz": 107, "highest_NQR_line_MHz": 17.9}, "Al1": {"Vzz_1e21_V_per_m2": -0.21, "asymmetry": 0.06, "Vzz_axis": "along c", "isotope": "27Al", "quadrupole_coupling_size_MHz": 0.762, "highest_NQR_line_MHz": 0.228}, "Al2": {"Vzz_1e21_V_per_m2": -0.08, "asymmetry": 0.58, "Vzz_axis": "along a", "isotope": "27Al", "quadrupole_coupling_size_MHz": 0.281, "highest_NQR_line_MHz": 0.08}}}, "ground_state": {"method": "r²SCAN", "program": "dft", "energy_above_hull_meV_per_atom": 16, "magnetic_order": "none"}, "notes_on_the_results": {"notes": ["By Löwdin's projections, Al1's p orbital along the axis of Vzz holds 0.82 electrons, and the two across it 0.80 each on average; Al2's p orbital along the axis of Vzz holds 0.83 electrons, and the two across it 0.83 each on average. These counts move charge from anions to cations, so they compare only between sites with like neighbours, and to about 0.03 electron. In our tests an imbalance of under 0.2 electron followed the gradient poorly.", "At Ti, Nb1, Nb2, Nb3, Nb4 and Nb5, a coarser mesh of k-points may change the gradient by up to a quarter, or by 0.04 × 10²¹ V/m² where it is small."]}, "run_times": {"this_property": ["r²SCAN single point with electric field gradients, 2 runs (16 atoms): 12 s (320 k-points) and 19 s (648 k-points) on 16 vCPUs (AMD EPYC).", "r²SCAN single point (16 atoms, 320 k-points): 21 s on 16 vCPUs (AMD EPYC).", "Together these used 14 vCPU-minutes."]}}